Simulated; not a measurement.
{"formula": "LiCa2NpO6", "space_group": "R3", "property": "effective masses", "method": {"name": "r²SCAN without spin–orbit coupling or phonons, as the bare bands' conductivity masses, averaged over each edge's carriers at 300 K", "program": "The DFT code and BoltzTraP2 26.3.1"}, "notes": ["A carrier's mass is the harmonic mean over directions.", "The distance to the next band is the least at one k-point, among the states within 0.1 eV of the edge.", "Values are capped at 50 mₑ. A heavier mass is only rough, and the interpolation's noise can make it far too light.", "In reality an actinide's 5f bands are much changed by spin–orbit coupling and by correlation, which are left out, so the figures for any edge that is made of them are only a rough guide.", "Coordinates of k are in the reciprocal axes of the conventional cell.", "The remaining notes are on the crystal's structure and ground state.", "Where empty 5f levels set the gap, that in r²SCAN can be far narrower than a hybrid functional's, and we haven't tested it against measurement.", "With spin–orbit coupling a gap in r²SCAN is usually too narrow, so it needn't be nearer the real one than the gap without."], "caution": "Some of these results are doubtful; see the notes after them.", "structure": {"cell": {"a": 5.679, "c": 14.103}, "sites": [["Li", "3a", 0, 0, 0], ["Ca", "3a", 0, 0, 0.2245], ["Ca", "3a", 0, 0, 0.7351], ["Np", "3a", 0, 0, 0.5102], ["O", "9b", 0.0304, 0.6194, 0.2628], ["O", "9b", 0.0688, 0.337, 0.1029]], "relaxed_in": "r²SCAN", "starting_structure": "a calculated one from the Alexandria database"}, "values": {"electron_mass_mₑ": "over 50", "electron_masses_by_direction_mₑ": {"in the ab plane": "over 50", "along c": "over 50"}, "electron_density_of_states_mass_mₑ": "over 50", "conduction_bottom_at": "zone-boundary point k = (0.5, 0, 0.5)", "distance_to_the_next_conduction_band_eV": 0.99, "hole_mass_mₑ": 3.9, "hole_masses_by_direction_mₑ": {"in the ab plane": 3.9, "along c": 3.8}, "hole_density_of_states_mass_mₑ": 12, "effective_density_of_valence_states_at_300_K_per_cm3": 1e+21, "valence_top_at": "zone-boundary point k = (0.5, 0, 0.5)", "distance_to_the_next_valence_band_eV": 0.02}, "ground_state": {"method": "r²SCAN", "program": "dft", "energy_above_hull_meV_per_atom": 81, "magnetic_order": "none"}, "notes_on_the_results": {"notes": ["Electrons, whose edge lies at the zone-boundary point k = (0.5, 0, 0.5): 3800 mₑ in the ab plane and 1300 along c, with a harmonic mean of 2300. Their density-of-states mass, with all bands and valleys, is 64 mₑ. At the edge's own wavevector, the next band lies 1.03 eV higher. Among the states within 0.1 eV of the edge, that vertical distance falls to about 0.99 eV.", "The gap of these bands, 1.36 eV, is well under HSE06's with spin–orbit coupling, 2.82, so their edges may be other states than the real ones, or have other shapes."], "on_the_method": {"known_error": "We have no test on bands as narrow as its electrons' and holes', whose masses depend strongly on the functional, and whose real carriers often hop as small polarons."}}, "run_times": {"this_property": ["r²SCAN single point with band energies, 2 runs (10 atoms, 4×4×4 k-mesh): 8 s (bands at 1 k-point) and 21 s (bands at 74 k-points) on 4 vCPUs (Intel Xeon).", "r²SCAN single point with band energies, 4 runs (10 atoms, 4×4×4 k-mesh): from 12 s to 20 s (both of those: bands at 320 k-points) on 16 vCPUs (Intel Xeon), summing to 65 s.", "BoltzTraP2, band interpolation and Boltzmann transport (10 atoms, 4 bands, 585 irreducible k-points): 7 s on 4 vCPUs (AMD EPYC).", "Together these used 20 vCPU-minutes."]}}